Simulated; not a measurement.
{"formula": "Rb2NaLaCl6", "space_group": "P2_1/c", "property": "relaxed structure and formation energy", "method": {"name": "r²SCAN+rVV10", "program": "dft"}, "notes": ["A learned potential took the relaxation's first steps, and DFT finished it. No distortion of lower symmetry was looked for, except any that an order of spins or orbitals brings, so the crystal may be unstable against one.", "The hull is built from a list of measured and predicted phases of these elements, in the same method. Most of those were relaxed by a learned potential and then loosely by DFT, which in a few left the potential's cell as it was.", "A label such as Cl1 counts that element's sites, in the structure's order.", "The formation energy is relative to bcc Rb, bcc Na, double hcp La and Cl₂ molecules.", "The gap of a halide in r²SCAN+rVV10 is typically 25 to 35% too narrow, by our tests."], "structure": {"cell": {"a": 7.394, "b": 7.763, "c": 12.912, "beta": 124.16}, "sites": [["Rb", "4e", 0.2277, 0.0668, 0.7492], ["Na", "2a", 0, 0, 0], ["La", "2d", 0.5, 0, 0.5], ["Cl", "4e", 0.1502, 0.1994, 0.4552], ["Cl", "4e", 0.2596, 0.701, 0.456], ["Cl", "4e", 0.335, 0.0202, 0.2475]], "relaxed_in": "r²SCAN+rVV10", "before_relaxation": {"source": "a calculated one from the Alexandria database", "space_group": "P2_1/c", "cell": {"a": 7.633, "b": 7.912, "c": 13.232, "beta": 124.55}, "sites": [["Rb", "4e", 0.2301, 0.0586, 0.7481], ["Na", "2a", 0, 0, 0], ["La", "2d", 0.5, 0, 0.5], ["Cl", "4e", 0.1635, 0.2024, 0.4558], ["Cl", "4e", 0.254, 0.7112, 0.4543], ["Cl", "4e", 0.3388, 0.0245, 0.2516]]}}, "values": {"formation_energy_eV_per_atom": -2.489, "energy_above_hull_meV_per_atom": 43, "cohesive_energy_eV_per_atom": 3.98, "band_gap_eV": 5.42, "gap_is_direct": true, "least_direct_gap_eV": 5.42, "density_g_per_cm3": 2.95, "volume_Å3_per_atom": 30.66, "magnetic_order": "none", "dimensions_of_bonding": 3, "is_polar": false, "nearest_neighbours_Å": {"Na–Cl": 2.74, "La–Cl": 2.77, "Rb–Cl": 3.28}, "neighbours": {"Rb": "8 Cl at 3.28 to 3.71 Å [1 more Cl at 4.24 Å]", "Na": "6 Cl (2 at 2.74, 2 at 2.77 and 2 at 2.78 Å) [NaCl₆ octahedron]", "La": "6 Cl (2 at 2.77 and 4 at 2.78 Å) [LaCl₆ octahedron]", "Cl1": "1 Na at 2.78 Å, 1 La at 2.78 Å and 3 Rb (1 at 3.28, 1 at 3.52 and 1 at 3.65 Å)", "Cl2": "1 Na at 2.77 Å, 1 La at 2.78 Å and 3 Rb (1 at 3.29, 1 at 3.54 and 1 at 3.71 Å)", "Cl3": "1 Na at 2.74 Å, 1 La at 2.77 Å and 2 Rb at 3.28 and 3.31 Å"}, "lowest_mixture_of_other_formulas": [{"formula": "Rb2LaCl5", "space_group": "Pnma", "share_of_atoms": 0.8, "formation_energy_eV_per_atom": -2.628, "structure_is_from": "the Materials Project"}, {"formula": "NaCl", "space_group": "Fm-3m", "share_of_atoms": 0.2, "formation_energy_eV_per_atom": -2.147, "structure_is_from": "the Materials Project"}], "energy_above_that_mixture_meV_per_atom": 43}, "notes_on_the_results": {"notes": ["Through its 6 Cl, Na shares corners with 6 La. Through its 6 Cl, La shares corners with 6 Na. That count leaves out Rb.", "Another structure of this formula, one from the Materials Project in space group Fm-3m, lies 34 meV per atom above the crystal.", "No moments survive from a start with parallel spins.", "The band gap is direct, at a point near k = (0.38, 0.37, −0.32). The valence bands are as high at the zone-boundary point k = (0.5, 0.5, −0.5), to within 0.01 eV. The conduction bands are as low at Γ, to within 0.01 eV. Here k is in the reciprocal axes of the conventional cell."], "on_the_method": {"known_error": "On compounds with a large volume per atom in our tests, it missed measured formation enthalpies by 0.06 eV per atom and volumes by 1.7% on average. Its competing phases and elements may have used any of our builds. Put on one zero, their energies agreed within 0.13 meV per atom in nine of ten, but about one magnetic run in fifty ended in another state."}}, "run_times": {"relaxation_and_ground_state": ["The learned potential PET-MAD, first guess at the structure, which DFT may not use (20 atoms): 9 s on 4 vCPUs (AMD EPYC).", "r²SCAN+rVV10 single point, 2 runs (20 atoms): 10 s (18 k-points, spin-polarised) and 16 s (72 k-points) on 16 vCPUs (Intel Xeon).", "r²SCAN+rVV10 relaxation (20 atoms, 18 k-points, 5 steps): 14 s on 16 vCPUs (Intel Xeon).", "r²SCAN+rVV10 single point with band energies, 2 runs (20 atoms, 18 k-points): 14 s (bands at 21 k-points) and 21 s (bands at 54 k-points) on 16 vCPUs (Intel Xeon).", "Together these used 21 vCPU-minutes."]}}